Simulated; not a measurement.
{"formula": "BaMg2Si2O7", "space_group": "C2/c", "property": "refractive index and optical absorption", "method": {"name": "r²SCAN by independent particles, moved to HSE06's gap, without excitons, local fields, phonons or spin–orbit coupling", "program": "dft", "known_error": "In our tests on 54 crystals with direct gaps over 1.2 eV, it missed the refractive index measured below the gap by 3% on average, while Abbe numbers were about a quarter too high, and absorption near the edge was often only half the measured."}, "notes": ["The onsets share the error of HSE06's gap. In our tests on 19 crystals other than halides to which it gave over 6 eV, HSE06 missed the measured gap, mostly an edge of absorption, by 0.65 eV on average, and was usually too narrow.", "The remaining notes are on the crystal's structure and ground state.", "The gap in r²SCAN is typically 20 to 30% too narrow, by our tests."], "values": {"refractive_index_at_long_wavelengths": 1.63, "electronic_permittivity": 2.67, "refractive_index_at_589_nm": 1.65, "refractive_index_at_589_nm_by_polarisation": {"at 10° from a": 1.64, "along b": 1.65, "at 10° from c": 1.66}, "birefringence_at_long_wavelengths": 0.014, "birefringence_at_589_nm": 0.014, "abbe_number": 68, "onset_of_direct_absorption_at_1_per_μm_eV": 6.97, "onset_above_band_gap_eV": 0.49, "onset_of_direct_absorption_at_10_per_μm_eV": 7.89, "direct_absorption_at_589_nm_per_μm": 0, "efficiency_of_an_ideal_solar_cell_0.5_μm_thick_by_direct_absorption_percent": 0.0}, "structure": {"cell": {"a": 7.245, "b": 12.688, "c": 13.755, "beta": 90.21}, "sites": [["Ba", "8f", 0.1996, 0.0179, 0.1204], ["Mg", "4e", 0, 0.2293, 0.25], ["Mg", "4e", 0, 0.7691, 0.25], ["Mg", "8f", 0.0391, 0.235, 0.5095], ["Si", "8f", 0.1762, 0.3957, 0.6207], ["Si", "8f", 0.2142, 0.3729, 0.1337], ["O", "8f", 0.0049, 0.3204, 0.8654], ["O", "8f", 0.0762, 0.2741, 0.1138], ["O", "8f", 0.0911, 0.483, 0.1204], ["O", "8f", 0.1148, 0.1158, 0.9408], ["O", "8f", 0.1704, 0.1151, 0.2957], ["O", "8f", 0.222, 0.1418, 0.7536], ["O", "8f", 0.2514, 0.1394, 0.486]], "relaxed_in": "r²SCAN", "starting_structure": "a measured one from the Crystallography Open Database"}, "ground_state": {"method": "r²SCAN", "program": "dft", "energy_above_hull_meV_per_atom": 3, "magnetic_order": "none"}, "notes_on_the_results": {"notes": ["Every transition is moved up by 1.04 eV, which makes the least direct gap 6.57 eV, as in HSE06. The band gap in HSE06 is 6.47 eV, and without phonons nothing is absorbed between the two.", "The transition across r²SCAN's least direct gap, at Γ, is weak: its Kane energy 2|p|²/m is 0.28 eV, as a mean over polarisations. The first transition at that point whose mean Kane energy is 1 eV or more lies 0.57 eV higher.", "Direct absorption that is under 1 per μm, but can still matter in a thick piece, begins at the least direct gap of 6.57 eV.", "Some polarisation reaches 1 per μm at 6.94 eV, and at 7.05 eV all of them do, a spread of 0.11 eV. The first polarisation lies along b and the last nearly perpendicular to the ab plane, 90° apart.", "Up to 14 eV, the mean ε₂, smoothed, has peaks of 2.7 at 10.5 eV and 2.8 at 13.0 eV."]}, "run_times": {"this_property": ["HSE06 single point with band energies (48 atoms, 12 k-points, bands at 3 k-points): 56 s on 16 vCPUs (AMD EPYC).", "r²SCAN single point with independent-particle optics, 2 runs (48 atoms, 30 k-points): 29 s (1 k-point for the optics, 115 empty bands) and 16 min (167 empty bands) on 16 vCPUs (AMD EPYC).", "Together these used 4.6 vCPU-hours."]}}